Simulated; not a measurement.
{"reaction": "[SnCl₂(H₂O)₄]²⁺ + Cl⁻ ⇌ [SnCl₃(H₂O)₃]⁺ + H₂O", "what": "Binding of Cl⁻, to give Sn(IV) with 3 × chloride, at a net charge of +1", "ligand": {"name": "chloride", "as_a_neutral_molecule": "HCl", "SMILES_without_its_movable_protons,_and_with_its_donors_numbered": "[Cl-:1]"}, "about": "An equilibrium in water at 25 °C and infinite dilution, of the sort that decides what wet etches, cleans and polishes dissolve and keep in solution. A complex here has one central atom, and is given in its lowest form found, with whatever number of bound waters that has. Ions and ligands are crossed to fill series, so many of these species would really precipitate, polymerise or react further, or form too slowly to be seen, and none of that is considered.", "series": ["Binding of Cl⁻, to give M(IV) with 3 × chloride, at a net charge of +1", "Binding of L, with a charge of −1, to give Sn(IV) with 3 × L, at a net charge of +1", "Binding of Cl⁻, to give Sn(IV) with n × chloride, at a net charge of +4 − n"], "method": {"solvent": "There are two models of the water, both inside a continuum. The fuller one gives each solute 12 explicit outer waters, beyond any that are bound to its centre. The other has no outer waters. The continuum has no hydrogen bonds, and hydrates small or highly charged ions too weakly, so without outer waters a reaction that neutralises charge is often too favourable by many powers of ten.", "structures": "The learned potential OrbMol-v2, with a cheap continuum and corrections from DFT, searched the number of bound waters, the donors, the protons' places, the shape and the conformation. The lowest forms were then relaxed in B3LYP-D4 by PySCF, in C-PCM water with SMD's radii, with def2-SVP on H to F, def2-TZVP on heavier atoms (less the main groups' f functions), and diffuse functions on N, chalcogens and halogens. They were ranked by their free energy in ωB97M-V, the main method, less 8 kJ/mol for each bound water, which is our estimate of its gain from outer waters. The lowest was given outer waters, as were any close second and any likely form with one or two more bound waters, which may last only among outer ones. The lowest of those was then taken, by that method and the potential's vibrations, or by DFT's own where those were in doubt. It's used in every method. The model with no outer waters uses the form from which that cluster was begun, which needn't be its own lowest. Except under its clusters, a species is described below as it is with no outer waters.", "outer_waters": "The learned potential searched about 250 arrangements of the outer waters on that form, and B3LYP-D4 relaxed the whole of the likeliest cluster in which the solute keeps its protons and ligands. Its vibrations are from one-sided differences of DFT's forces, less the potential's estimate of their anharmonic error. A solute X has the chemical potential of X(H₂O)₁₂, less that of (H₂O)₁₂ at a twelfth of the liquid's concentration. One minimum so stands for the liquid's many arrangements. Bound waters may come off as it relaxes, which leaves more than 12 outer ones, and those further ones are subtracted at water's own chemical potential. The solute's conformation isn't searched again among the waters, so it may keep an inner hydrogen bond that they would really open. A free ligand, or an ion with only water's ligands, usually has the mean of two or three independent searches. Any CCSD(T) value with outer waters is ωB97M-V's, plus what CCSD(T) changes in the reaction without them, in which each proton is for this counted as H₃O⁺ less H₂O. There is none if a species has another form among the waters.", "free_energies": "All methods share the terms for nuclear motion: a rigid rotor with B3LYP-D4's unscaled harmonic vibrations, from differences of its forces, with Grimme's free-rotor entropy for modes under about 100 cm⁻¹. Small imaginary wavenumbers, which waters' nearly free turns often give, count as real. The terms include the spin's multiplicity and the symmetry number, which for a complex and its clusters is that of its donors on the nearest ideal polyhedron, halved if it's chiral and its ligand isn't. A linear complex has the whole molecule's, if that is larger. Other forms, conformers and orbital degeneracy aren't counted. Solutes are at 1 mol/L, and water is the pure liquid.", "energies": "Final energies are single points by PySCF, in the def2-TZVPD basis with density fitting, in SMD's continuum of water at 25 °C, with SMD18's radii for Br and I and at least 2 Å for each metal. Elements past Kr have def2's scalar-relativistic core potentials, and there is no other relativity, no spin–orbit coupling and no counterpoise correction. The second continuum is C-PCM, with 1.2 times the van der Waals radii (1.32 Å for H, and at least 2.4 Å for metals) and no surface tensions. The values in a vacuum are on the same structures. There most ions with two or more negative charges don't bind their last electrons, which only the basis holds in. CCSD(T) is a composite estimate of its basis limit in a vacuum, with ωB97M-V's solvation energy added: Hartree–Fock in quadruple zeta, MP2's correlation extrapolated from triple and quadruple zeta (both by PySCF), and Psi4's DLPNO-CCSD(T) less its local MP2 in triple zeta, with its normal cut-offs, but for a tight one on pairs and looser ones on triples. The bases are jun-cc-pV(n+d)Z for H, B to F and Al to Cl, cc-pwCVnZ for the d block, and aug-cc-pwCVnZ less its highest diffuse shell for the heavier p block, with core potentials from Cu on. The d block's outer cores and the heavier p block's d shells are correlated, and other cores are frozen. On 14 small reactions of ours, the local approximation was 0.014 eV (0.6% of their mean size) from canonical CCSD(T) on average, and at most 0.04 eV (3%), and bound every complex a little too weakly.", "water": "With outer waters, a water molecule's chemical potential is the step from (H₂O)₁₂ to (H₂O)₁₃, by the means of about 16 searches of each. Without them, it's that of one molecule in the continuum, at 55.34 mol/L.", "properties": "Charges, spins and Wiberg's bond orders are of ωB97M-V's orbitals in SMD, in intrinsic atomic orbitals that are built on the free atoms' Hartree–Fock orbitals. The frontier levels are that calculation's too, where the lowest empty one is often a diffuse state, and the dipole is about the centre of mass.", "tests": "Of 464 species that were searched again with twice the starts, 13 came out over 14 kJ/mol lower with outer waters, which is 2.5 powers of ten in a constant, and 13 as much higher. The largest fall was 25 kJ/mol. Of 925 searches of outer waters on ions that had several, 1 ended over 25 kJ/mol above their middle one, or the lower of two. Such a stray is left out, but wouldn't be noticed in a complex with a ligand, which nearly always has only one. In 189 reactions with no outer waters, ωB97M-V/def2-QZVPPD was 2.9 kJ/mol from the main method on average (4.2% of their free energies' mean size). In 189 reactions with no outer waters, ωB97M-V by Psi4 was 0.9 kJ/mol from the main method on average (1.3% of their free energies' mean size).", "runs": "The runs below include those on rival forms, whose warnings needn't apply to the forms that are used."}, "results": [{"model": "with 12 outer waters", "equation": "[SnCl₂(H₂O)₄]²⁺ + Cl⁻ ⇌ [SnCl₃(H₂O)₃]⁺ + H₂O", "known_error": "Against 553 binding constants that were measured, or follow from measured constants, ωB97M-V's values with 12 outer waters were 2.5 powers of ten off on average (50% of their mean size), with a mean error of +1.8. The other methods' average misses were: PBE0-D3(BJ) 3.3, r²SCAN-D4 2.9, CCSD(T) 2.5 (on 131). Between like-charged cases that differ only in the ion or the ligand, the 2741 changes were off by 67% of their measured mean size, and 92% of the 1754 of a power of ten or more had the right sign. Within one oxidation state, the 2708 changes were off by 67% of their measured mean size, and 92% of the 1736 of a power of ten or more had the right sign. The check of ωB97M-V, whose marks were 2 powers of ten, 50% and 85%, was missed. For the 270 with a ligand that we class, like this one, as binding by one donor, the mean error was +0.3, with a standard deviation of 1.9. For the 137 with this case's charges, the mean error was +1.3, with a standard deviation of 2.0. For the 4 with this ion, the mean error was −1.0. For the 39 with this ligand, the mean error was −1.0, with a standard deviation of 2.0.", "scatter": "Independent searches of one solute's outer waters scatter by about 6 kJ/mol, which here is a standard deviation of about 1.5 in the value.", "log₁₀ K of binding": {"ωB97M-V": 3.8, "PBE0-D3(BJ)": 3.2, "r²SCAN-D4": 2.8, "CCSD(T)": 5.2}, "agreement": "The 4 methods agree in sign, and span 2.4, or 63% of ωB97M-V's value. They share the structures and the model of the water, whose errors aren't in that spread."}, {"model": "with no outer waters", "equation": "[SnCl₂(H₂O)₄]²⁺ + Cl⁻ ⇌ [SnCl₃(H₂O)₃]⁺ + H₂O", "known_error": "Against 553 binding constants that were measured, or follow from measured constants, ωB97M-V's values with no outer waters were 9.3 powers of ten off on average (185% of their mean size), with a mean error of +9.3. The other methods' average misses were: PBE0-D3(BJ) 10.0, r²SCAN-D4 10.1, LC-ωPBE-D3(BJ) 10.4, CCSD(T) 9.1 (on 188). Between like-charged cases that differ only in the ion or the ligand, the 2741 changes were off by 121% of their measured mean size, and 93% of the 1754 of a power of ten or more had the right sign. Within one oxidation state, the 2708 changes were off by 120% of their measured mean size, and 93% of the 1736 of a power of ten or more had the right sign. The check of ωB97M-V, whose marks were 2 powers of ten, 50% and 85%, was missed. For the 270 with a ligand that we class, like this one, as binding by one donor, the mean error was +6.9, with a standard deviation of 5.1. For the 137 with this case's charges, the mean error was +7.7, with a standard deviation of 4.2. For the 4 with this ion, the mean error was +12.3. For the 39 with this ligand, the mean error was +8.3, with a standard deviation of 4.2.", "log₁₀ K of binding": {"ωB97M-V": 17.6, "PBE0-D3(BJ)": 18.6, "r²SCAN-D4": 18.2, "LC-ωPBE-D3(BJ)": 18.1, "CCSD(T)": 19.0}, "agreement": "The 5 methods agree in sign, and span 1.4, or 8% of ωB97M-V's value. They share the structures and the model of the water, whose errors aren't in that spread.", "in_another_continuum": {"ωB97M-V in C-PCM": 21.4}}], "free_energy's_parts_kJ_per_mol": {"ωB97M-V energy in a vacuum": -1016.4, "ωB97M-V SMD solvation": 925.7, "B3LYP-D4 nuclear motion, with spin and symmetry": -9.8, "total with no outer waters": -100.5, "ωB97M-V change to the model with outer waters": 79.1, "total with 12 outer waters": -21.4}, "species": [{"species": "[SnCl₂(H₂O)₄]²⁺", "spin": "singlet", "coordination_number": 6, "shape": "octahedral", "opposite_each_other": ["Cl and H₂O", "Cl and H₂O", "H₂O and H₂O"], "bonds_to_the_centre": [{"donor": "Cl", "B3LYP-D4_lengths_Å": [2.353, 2.353], "ωB97M-V_bond_orders": [0.8, 0.8]}, {"donor": "H₂O", "B3LYP-D4_lengths_Å": [2.156, 2.165, 2.17, 2.174], "ωB97M-V_bond_orders": [0.38, 0.37, 0.36, 0.36]}], "ωB97M-V_charges_e": {"Sn": 1.76, "Cl, on average": -0.39, "H₂O, on average": 0.25}, "most_positive_proton": {"on": "O", "ωB97M-V_charge_e": 0.467, "B3LYP-D4_bond_length_Å": 0.978}, "ωB97M-V_levels_eV": {"highest filled": -11.581, "lowest empty": -1.112}, "ωB97M-V_dipole_D": 18.93, "ωB97M-V_SMD_solvation_energy_kJ_per_mol": -1057.0, "CCSD_T1_diagnostic": 0.0119, "B3LYP-D4_zero_point_energy_kJ_per_mol": 275.4, "symmetry_number": 2, "searched": {"relaxations by the learned potential": 264, "constitutions ranked by DFT": 12, "forms that DFT began to relax": 7}, "other_forms": [{"form": "[SnCl₂(H₂O)₅]²⁺", "spin": "singlet", "shape": "pentagonal bipyramidal", "donors": {"Cl": 2, "H₂O": 5}, "free_energy_above_it_with_no_outer_waters_kJ_per_mol": {"ωB97M-V": 11.2, "PBE0-D3(BJ)": 16.1, "r²SCAN-D4": 9.3, "LC-ωPBE-D3(BJ)": 18.5}}], "forms_compared_with_outer_waters": {"about": "Each is from its own search, and as DFT left it. Their free energies are by ωB97M-V and the learned potential's vibrations, and are unsure by about 10 kJ/mol. ", "forms": [{"form": "[SnCl₂(H₂O)₄]²⁺", "spin": "singlet", "shape": "octahedral", "donors": {"Cl": 2, "H₂O": 4}, "free_energy_kJ_per_mol": 0}, {"form": "[SnCl₂(H₂O)₅]²⁺", "spin": "singlet", "shape": "pentagonal bipyramidal", "donors": {"Cl": 2, "H₂O": 5}, "free_energy_kJ_per_mol": 20}]}, "its_clusters_with_outer_waters": [{"hydrogen_bonds_given_to_the_outer_waters": 8, "hydrogen_bonds_taken_from_them": 0, "ωB97M-V_charge_on_them_e": 0.89, "B3LYP-D4_bonds_to_the_centre_Å": {"Cl": [2.387, 2.395], "H₂O": [2.108, 2.132, 2.135, 2.164]}, "ωB97M-V_chemical_potential_less_that_with_no_outer_waters_kJ_per_mol": -110.1}]}, {"species": "Cl⁻", "spin": "singlet", "ωB97M-V_most_negative_donor's_charge_e": -1.0, "ωB97M-V_levels_eV": {"highest filled": -8.9, "lowest empty": 2.17}, "ωB97M-V_dipole_D": 0.0, "ωB97M-V_SMD_solvation_energy_kJ_per_mol": -269.7, "CCSD_T1_diagnostic": 0.0066, "B3LYP-D4_zero_point_energy_kJ_per_mol": 0.0, "symmetry_number": 1, "its_clusters_with_outer_waters": [{"hydrogen_bonds_given_to_the_outer_waters": 0, "hydrogen_bonds_taken_from_them": 4, "ωB97M-V_charge_on_them_e": -0.25, "ωB97M-V_chemical_potential_less_that_with_no_outer_waters_kJ_per_mol": -32.2}, {"hydrogen_bonds_given_to_the_outer_waters": 0, "hydrogen_bonds_taken_from_them": 4, "ωB97M-V_charge_on_them_e": -0.27, "ωB97M-V_chemical_potential_less_that_with_no_outer_waters_kJ_per_mol": -30.5}, {"hydrogen_bonds_given_to_the_outer_waters": 0, "hydrogen_bonds_taken_from_them": 4, "ωB97M-V_charge_on_them_e": -0.26, "ωB97M-V_chemical_potential_less_that_with_no_outer_waters_kJ_per_mol": -31.9}]}, {"species": "[SnCl₃(H₂O)₃]⁺", "spin": "singlet", "coordination_number": 6, "shape": "distorted octahedral", "opposite_each_other": ["Cl and H₂O", "Cl and H₂O", "Cl and H₂O"], "bonds_to_the_centre": [{"donor": "Cl", "B3LYP-D4_lengths_Å": [2.38, 2.381, 2.382], "ωB97M-V_bond_orders": [0.74, 0.74, 0.74]}, {"donor": "H₂O", "B3LYP-D4_lengths_Å": [2.203, 2.206, 2.207], "ωB97M-V_bond_orders": [0.33, 0.33, 0.33]}], "ωB97M-V_charges_e": {"Sn": 1.58, "Cl, on average": -0.42, "H₂O, on average": 0.23}, "most_positive_proton": {"on": "O", "ωB97M-V_charge_e": 0.459, "B3LYP-D4_bond_length_Å": 0.976}, "ωB97M-V_levels_eV": {"highest filled": -11.252, "lowest empty": -0.974}, "ωB97M-V_dipole_D": 15.48, "ωB97M-V_SMD_solvation_energy_kJ_per_mol": -370.1, "CCSD_T1_diagnostic": 0.0115, "B3LYP-D4_zero_point_energy_kJ_per_mol": 207.9, "symmetry_number": 3, "searched": {"relaxations by the learned potential": 352, "constitutions ranked by DFT": 12, "forms that DFT began to relax": 9}, "B3LYP-D4_harmonic_wavenumbers_cm⁻¹": "89 92 106 124 132 134 140 158 172 174 198 219 299 300 328 352 357 380 527 556 570 745 752 762 1577 1580 1594 3684 3685 3690 3760 3760 3760", "B3LYP-D4_atoms_Å": "Sn 0.000 0.000 0.000; Cl 1.856 1.492 -0.021; Cl -1.562 1.318 1.220; Cl 0.697 -1.496 1.716; O -1.545 -1.468 -0.569; O -0.821 0.863 -1.858; O 1.016 -1.180 -1.559; H -2.233 -1.147 -1.183; H -2.006 -1.949 0.144; H -1.141 1.785 -1.831; H -0.271 0.776 -2.659; H 0.631 -2.056 -1.749; H 1.980 -1.306 -1.476", "its_clusters_with_outer_waters": [{"hydrogen_bonds_given_to_the_outer_waters": 6, "hydrogen_bonds_taken_from_them": 1, "ωB97M-V_charge_on_them_e": 0.64, "B3LYP-D4_bonds_to_the_centre_Å": {"Cl": [2.413, 2.423, 2.438], "H₂O": [2.122, 2.131, 2.14]}, "ωB97M-V_chemical_potential_less_that_with_no_outer_waters_kJ_per_mol": -71.6}], "the_first_cluster's_B3LYP-D4_atoms_Å": "Sn 0.000 0.000 0.000; Cl 1.431 1.664 1.026; Cl -1.921 1.444 -0.212; Cl -0.703 -1.031 2.094; O -1.014 -1.549 -1.039; O 0.587 0.571 -1.977; O 1.726 -1.245 -0.119; H -0.678 -1.812 -1.966; H -1.209 -2.410 -0.543; H 0.834 1.538 -2.128; H 1.278 -0.006 -2.432; H 1.621 -2.210 -0.406; H 2.313 -1.282 0.697; O 1.425 -3.750 2.170; H 0.647 -3.176 2.288; H 1.335 -4.446 2.839; O 5.276 -1.450 0.002; H 4.660 -1.568 0.754; H 6.079 -1.970 0.234; O -1.558 -3.879 0.018; H -1.012 -4.092 0.791; H -1.163 -4.397 -0.722; O -1.858 -1.473 -5.321; H -2.019 -0.517 -5.272; H -1.529 -1.619 -6.223; O 2.223 -1.019 -3.284; H 2.911 -1.587 -2.828; H 2.643 -0.657 -4.079; O -0.179 -2.340 -3.356; H 0.708 -1.924 -3.474; H -0.752 -2.013 -4.093; O 1.225 3.073 -2.395; H 1.697 3.429 -1.625; H 0.434 3.631 -2.476; O -0.202 -4.787 -2.187; H -0.224 -3.996 -2.781; H -0.167 -5.570 -2.756; O 1.803 -3.802 -0.596; H 1.111 -4.258 -1.130; H 1.656 -4.046 0.343; O 3.252 -1.686 1.973; H 2.739 -2.487 2.232; H 3.196 -1.075 2.724; O 3.934 -2.666 -2.056; H 4.452 -2.211 -1.344; H 3.283 -3.206 -1.562; O 7.589 -2.914 0.531; H 7.414 -3.865 0.602; H 8.020 -2.684 1.369"}], "run_times": ["a search by a learned potential (OrbMol-v2, with a cheap continuum), with single points by B3LYP-D4 in C-PCM water in PySCF, 3 runs (3 to 18 atoms): 18 to 179 s each on 8 vCPUs (AMD EPYC).", "relaxation of the likeliest forms by B3LYP-D4 in C-PCM water, in PySCF, 3 runs (15 to 18 atoms): 77 to 627 s each on 8 vCPUs (AMD EPYC, Intel Xeon).", "a search by a learned potential (OrbMol-v2, with a cheap continuum), with single points and forces by B3LYP-D4 in C-PCM water in PySCF, 2 runs (16 to 18 atoms): 139 to 141 s each on 8 vCPUs (AMD EPYC, Intel Xeon).", "relaxation of the likeliest forms by B3LYP-D4 in C-PCM water, in PySCF (3 atoms): 17 s on 4 vCPUs (AMD EPYC).", "vibrations by B3LYP-D4 in C-PCM water, in PySCF (3 atoms): 5 s on 4 vCPUs (AMD EPYC).", "def2-TZVPD single points in PySCF, in four functionals in SMD water, and in ωB97M-V also in C-PCM and a vacuum, 8 runs (1 to 18 atoms): 9 to 423 s each on 4 vCPUs (AMD EPYC, Intel Xeon).", "vibrations by B3LYP-D4 in C-PCM water, in PySCF, 3 runs (13 to 18 atoms): 185 to 306 s each on 16 vCPUs (AMD EPYC, Intel Xeon).", "a search of outer waters by a learned potential (OrbMol-v2, with a cheap continuum), 6 runs (37 to 54 atoms): 419 to 956 s each on 32 vCPUs (AMD EPYC, Intel Xeon).", "relaxation with outer waters by B3LYP-D4 in C-PCM water, in PySCF, 6 runs (37 to 54 atoms): 310 to 1,783 s each on 16 vCPUs (AMD EPYC, Intel Xeon).", "def2-TZVPD single points in PySCF, in three functionals in SMD water, 3 runs (49 to 54 atoms): 883 to 1,247 s each on 16 vCPUs (AMD EPYC).", "vibrations with outer waters by B3LYP-D4 in C-PCM water, in PySCF, 7 runs (37 to 51 atoms): 642 to 2,500 s each on 32 vCPUs (AMD EPYC, Intel Xeon).", "single point by B3LYP-D4 in C-PCM water, in PySCF (1 atoms): 11 s on 4 vCPUs (AMD EPYC).", "def2-TZVPD single points in PySCF, in three functionals in SMD water, 3 runs (37 atoms): 535 to 639 s each on 8 vCPUs (AMD EPYC, Intel Xeon)."]}